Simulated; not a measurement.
{"formula": "MnGeAs2", "space_group": "I-42d", "property": "a magnetic insulator's quasiparticle gap, and each spin's band edges", "method": {"name": "spin-polarised G₀W₀, starting from the crystal as relaxed in r²SCAN", "program": "VASP 6.6.1; our DFT code", "settings": {"start": "r²SCAN"}, "as_run": ["G₀W₀ from r²SCAN, by VASP, on its structure and magnetic order from r²SCAN, with the screening's full dependence on frequency and without spin–orbit coupling or phonons.", "The shifts are those of like states in self-consistent r²SCAN+U, at the edges' k-points and others near them in energy. That run has a U of 4 eV, starts from the collinear filling of the d orbitals, and tries no other."], "by_quantity": ["band gap, least direct gap: G₀W₀ from r²SCAN", "band gap: G₀W₀ from r²SCAN with spin–orbit coupling"], "spin_orbit_shift_from": {"band gap": "r²SCAN+U"}, "in_general": "One step of many-body perturbation theory corrects each spin's band edges, in the ground state's magnetic order. Multiplets and phonons are left out, as is spin–orbit coupling unless named. Against 15 magnets' measured, mostly optical gaps, G₀W₀ from r²SCAN missed by 0.35 eV on average. From HSE06 it was near for Mn²⁺, and otherwise 0.8–1.8 eV too wide. In one more, nearly gapless in r²SCAN, both were far too narrow. VASP calculates every self-energy. Our own scripts extrapolate its results in mesh and basis, carry the basis's effect from state to state by a fit, interpolate between k-points, and add spin–orbit shifts from r²SCAN+U, or else PBEsol+U.", "caveats": ["In tests on several magnets, a second GW code with other pseudopotentials gave gaps up to 0.6 eV wider or narrower, which the stated numerical error doesn't cover."]}, "structure": {"cell": {"a": 5.823, "c": 11.066}, "sites": [["Mn", "4a", 0, 0, 0], ["Ge", "4b", 0, 0, 0.5], ["As", "8d", 0.2619, 0.25, 0.125]], "relaxed_in": "r²SCAN", "starting_structure": "a calculated one from the Alexandria database"}, "values": {"band_gap_by_G₀W₀_from_r²SCAN_in_eV": 1.55, "least_direct_gap_within_one_spin_by_G₀W₀_from_r²SCAN_in_eV": 1.85, "splitting_of_the_conduction_edge_between_the_spins_by_G₀W₀_from_r²SCAN_in_eV": 0, "splitting_of_the_valence_edge_between_the_spins_by_G₀W₀_from_r²SCAN_in_eV": 0, "edges_in_opposite_spins_by_G₀W₀_from_r²SCAN": false, "band_gap_of_the_r²SCAN_run_from_which_G₀W₀_starts_in_eV": 1.08, "margin_from_the_conduction_edge_up_to_the_lowest_empty_d_level_by_G₀W₀_from_r²SCAN_in_eV": 0.12, "band_gap_by_G₀W₀_from_r²SCAN_with_spin–orbit_coupling_in_eV": 1.48, "splitting_of_the_conduction_edge_between_the_spins_by_G₀W₀_from_r²SCAN_with_spin–orbit_coupling_in_eV": 0, "margin_from_the_conduction_edge_up_to_the_lowest_empty_d_level_by_G₀W₀_from_r²SCAN_with_spin–orbit_coupling_in_eV": 0.12}, "notes_on_the_results": {"notes": ["G₀W₀ from r²SCAN, by VASP, on its structure and magnetic order from r²SCAN, with the screening's full dependence on frequency and without spin–orbit coupling or phonons.", "Band gap by G₀W₀: 1.55 eV, indirect, from Γ to the zone-boundary point k = (0, 0, 1). The least direct gap is 1.85 eV, at Γ. Here k is in the reciprocal axes of the conventional cell.", "By their charge within the atoms' spheres, the states at the top are 27% Mn d and 25% As p, and those at the bottom 32% Mn d. At the k-points that were calculated, the lowest empty level with 35% or more of its charge in d orbitals lies 0.12 eV above the bottom. It has 35% in them, with most on Mn. In r²SCAN that margin is 0.10 eV. The bands are mixed, so counting d levels from another share moves G₀W₀'s margin, to 0.00 eV from 30% and 1.22 eV from 50%. In these runs r²SCAN's own gap is 1.08 eV. The electrons' permittivity ε∞, in the RPA on r²SCAN's orbitals, is 12.7 on the finest mesh, and 14.3 on the one before. The quasiparticles' weights Z are 0.73 at the top and 0.72 at the bottom.", "Convergence: meshes of 4, 16 and 27 k-points, with the screening and the empty bands cut off at 100 eV, put the two edge states 1.58 eV apart. Extrapolating the mesh changes that by +0.02 eV, and extrapolating the basis by −0.05 eV. These steps are numerical, and only their sum is G₀W₀'s gap. The basis's effect was found on a coarse mesh, with cutoffs of up to 320 eV, and carried to these states by a fit on their orbitals. The gap's numerical error is about ±0.08 eV, mostly from the basis.", "With spin–orbit coupling and the spins along c, the gap is 1.48 eV and the lowest empty d level lies 0.12 eV above the bottom. The shifts are those of like states in self-consistent r²SCAN+U, at the edges' k-points and others near them in energy. That run has a U of 4 eV, starts from the collinear filling of the d orbitals, and tries no other."], "on_the_method": {"caveats": ["The gap's numerical error is about ±0.08 eV, mostly from the basis."], "uncertainty_of_the_calculation": {"band gap": "0.08 eV"}}}, "run_times": {"this_calculation": ["Our DFT code, r²SCAN single point with band energies (8 atoms, 200 k-points, bands at 5 k-points, spin-polarised): 18 s on 4 vCPUs (AMD EPYC)."]}}